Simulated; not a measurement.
{"formula": "LiLu(CN2)2", "space_group": "Pbcn", "property": "relaxed structure and formation energy", "method": {"name": "r²SCAN", "program": "our DFT code", "known_error": "On compounds other than oxides and halides in our tests, it missed measured formation enthalpies by 0.06 eV per atom and volumes by 1.6% on average. Its competing phases and elements may have used any of our builds. Put on one zero, their energies agreed within 0.13 meV per atom in nine of ten, but about one magnetic run in fifty ended in another state."}, "notes": ["A learned potential took the relaxation's first steps, and DFT finished it. No distortion of lower symmetry was looked for, except any that an order of spins or orbitals brings, so the crystal may be unstable against one.", "The hull is built from a list of measured and predicted phases of these elements, in the same method. Most of those were relaxed by a learned potential and then loosely by DFT, which in a few left the potential's cell as it was.", "A label such as N1 counts that element's sites, in the structure's order.", "The formation energy is relative to bcc Li, hcp Lu (ferromagnetic in r²SCAN, unlike the real metal; the moments lower that metal by about 25 meV per Lu atom), graphite and N₂ molecules.", "The gap in r²SCAN is typically 20 to 30% too narrow, by our tests."], "structure": {"cell": {"a": 9.75, "b": 6.888, "c": 5.961}, "sites": [["Li", "4c", 0, 0.1054, 0.25], ["Lu", "4c", 0, 0.6368, 0.25], ["C", "8d", 0.2481, 0.1146, 0.5809], ["N", "8d", 0.1239, 0.1228, 0.5893], ["N", "8d", 0.1255, 0.3947, 0.0721]], "relaxed_in": "r²SCAN", "before_relaxation": {"source": "a guess, made by putting other elements into another crystal's structure, and relaxing or resizing it with learned potentials", "space_group": "Pbcn", "cell": {"a": 9.764, "b": 6.922, "c": 5.987}, "sites": [["Li", "4c", 0, 0.0986, 0.25], ["Lu", "4c", 0, 0.6358, 0.25], ["C", "8d", 0.2467, 0.1127, 0.5794], ["N", "8d", 0.1228, 0.1233, 0.5905], ["N", "8d", 0.1276, 0.3997, 0.0679]]}}, "values": {"formation_energy_eV_per_atom": -0.87, "energy_above_hull_meV_per_atom": 0, "cohesive_energy_eV_per_atom": 5.91, "band_gap_eV": 4.01, "gap_is_direct": false, "least_direct_gap_eV": 4.05, "density_g_per_cm3": 4.35, "volume_Å3_per_atom": 12.51, "magnetic_order": "none", "dimensions_of_bonding": 3, "is_polar": false, "nearest_neighbours_Å": {"C–N": 1.21, "Li–N": 2.2, "Lu–N": 2.26}, "neighbours": {"Li": "6 N (2 at 2.20, 2 at 2.36 and 2 at 2.57 Å) [LiN₆ octahedron, uneven bonds, angles 78 to 97°]", "Lu": "6 N (2 at 2.26, 2 at 2.29 and 2 at 2.32 Å) [LuN₆ octahedron, angles 80 to 98°]", "C": "2 N at 1.21 and 1.23 Å (180° apart)", "N1": "1 C at 1.21 Å, 2 Li at 2.20 and 2.36 Å and 1 Lu at 2.26 Å", "N2": "1 C at 1.23 Å, 2 Lu at 2.29 and 2.32 Å and 1 Li at 2.57 Å"}, "shortest_distances_of_other_pairs_Å": {"Li–Lu": 3.23, "Li–Li": 3.32, "Lu–Lu": 3.53}, "lowest_mixture_of_other_formulas": [{"formula": "Lu2(CN2)3", "space_group": "R-3c", "share_of_atoms": 0.688, "formation_energy_eV_per_atom": -0.916, "structure_is_from": "the Materials Project"}, {"formula": "Li2CN2", "space_group": "I4/mmm", "share_of_atoms": 0.312, "formation_energy_eV_per_atom": -0.765, "structure_is_from": "the Materials Project"}], "energy_above_that_mixture_meV_per_atom": -1}, "notes_on_the_results": {"notes": ["Through its 6 N, Li shares edges with 2 Li and 4 Lu. Through its 6 N, Lu shares edges with 4 Li and 2 Lu. That count leaves out C.", "An estimate puts this formula's other structure higher. It rests on a stored DFT result in VASP's r²SCAN, shifted by a fit to the scale of our DFT code's r²SCAN. Only the shift depends on a structure that a learned potential relaxed. The nearest is in space group P2_1/m, and is estimated to lie about 45 meV per atom higher.", "The relaxed crystal is itself among the listed phases, one built by analogy with a form of LiInC₂N₄.", "No moments survive from a start with parallel spins.", "The band gap is indirect, from Γ to a point near k = (0, 0, 0.4). The least direct gap lies at Γ. Here k is in the reciprocal axes of the conventional cell."]}, "run_times": {"relaxation_and_ground_state": ["The learned potential PET-MAD, first guess at the structure, which DFT may not use (32 atoms): 15 s on 4 vCPUs (AMD EPYC).", "Our DFT code, r²SCAN single point (32 atoms, 24 k-points, spin-polarised): 33 s on 4 vCPUs (Intel Xeon).", "Our DFT code, r²SCAN single point (32 atoms, 96 k-points): 17 s on 16 vCPUs (Intel Xeon).", "Our DFT code, r²SCAN relaxation (32 atoms, 24 k-points, 7 steps): 21 s on 16 vCPUs (Intel Xeon).", "Our DFT code, r²SCAN single point with band energies, 2 runs (32 atoms, 24 k-points): 19 s (bands at 16 k-points) and 20 s (bands at 57 k-points) on 16 vCPUs (Intel Xeon).", "Our DFT code, r²SCAN single point with band energies (32 atoms, 24 k-points, bands at 7 k-points): 22 s on 4 vCPUs (Intel Xeon).", "Together these used 25 vCPU-minutes."]}}